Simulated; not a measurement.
{"material": "amorphous ZnSnO₃", "defect": "P in place of Sn", "method": "These results are calculated by density functional theory, in the hybrid HSE06 unless a key names another functional. The film is modelled by 6 periodic cells, with no surface, which were chosen from 8 for a low energy and a wide gap. First the learned potential PET-MAD-S 1.6 quenched them from the melt at about 60 K/ps, with springs to keep hot anions from pairing. r²SCAN then aged each by keeping whichever of over 100 local disturbances lowered it, and r²SCAN+rVV10 relaxed it to zero stress. Plain r²SCAN then relaxed its atoms once more. Each site is a random Sn atom of a cell. The film only relaxes about the defect, and isn't melted or annealed with it, so an impurity that was there during growth may be bonded otherwise. Our plane-wave PAW DFT code relaxed each charge at fixed volume and spin, first in r²SCAN (500 eV) from distorted starts and from the neighbouring charges' structures, and then in HSE06 (450 eV) from the best of those, at the k-point (¼, ¼, ¼), with Γ too for the band edges. Spin–orbit coupling and zero-point motion are left out. Charged cells have Kumagai and Oba's correction, and vertical levels that of Gake et al., both in our own code, with the film's dielectric constants from perturbation theory in r²SCAN, at Γ in one to three of its cells.", "known_error": "In our tests, mostly on vacancies, H and main-group guests in oxides and nitrides, a site's thermodynamic level in HSE06 moved by 0.05 eV in VASP at the same structures (root mean square), by 0.2 in a cell four times as large, and by 0.2 with 60% more starts, which moved a mean of six sites by 0.1. Most hardly moved, and a few by 1 eV or more. Those starts moved HSE06's vertical levels by 0.4 eV, and formation energies in both HSE06 and r²SCAN by 0.2, apart from two sites in Si₃N₄. Where we compared them, HSE06's gaps of such cells lay from about 1.5 eV under measured ones (SiO₂ and AlN) to about 1 over (Nb₂O₅), so whether a level near an edge is in a real film's gap isn't settled.", "check_against_measurements": "In HSE06, eleven vertical levels in amorphous oxides were 0.9 eV from measured absorption, photoemission and detrapping energies (root mean square), which misses our bar of 0.6, though an absorption also has the attraction that these leave out. The error in a change was 1.2 eV, against 2.1 for predicting none. HSE06's thermodynamic levels in two silicate glasses failed against redox potentials in melts: under 80% of pairs were in order, and changes were worse than predicting none. A melt compensates each charge and these cells don't, and the errors follow the defect's charge, by about 1 eV for each unit.", "definitions": "A level is the Fermi level at which two relaxed charges are equal in energy, whatever barrier lies between them. A vertical level keeps the atoms of its first charge, and has no attraction between electron and hole. Each method's edges are its own highest filled and lowest empty levels of the same cell with nothing added. They can be tail states, and they and the film's own traps can lie on the miscoordinated atoms that a fast quench leaves. U is the level at which a charge gains an electron less that at which it loses one. It is given only at sites where every carrier is on or beside the defect, and the spin on the P changes in both steps with no bond between anions made or broken, so its mean needn't be the difference of the mean levels. A carrier counts as spread if under about half of it lies in a sphere of 15 atoms' volume. So small a cell can't hold a shallow, hydrogen-like state. A state with no unpaired electron is spin-restricted. Each method has its own state of each charge, which is the lowest that it found, except that one with a spread carrier has to be 0.7 eV lower to count, and one with a carrier trapped elsewhere 0.5 eV. Charges that weren't tried can be lower, as the film itself can trap further carriers. A bond is any contact within 0.45 Å of the covalent radii's sum that no third atom bridges at over 80°. Formation energies have the Fermi level at the method's own valence edge, and exchange atoms with black P and grey Sn. They leave out what the glass itself gained, where undoing the defect shows a gain. If the P held all the change, its formal valence would be the charge plus 4. An atom's spin or share is that in its Voronoi cell.", "charges_tried": ["+1", "0", "−1"], "site": "6 of 6", "place_angstrom": [3.22, 4.43, 0.62], "bonds_of_the_Sn_that_was_there_in_r2scan": "O at 2.02, O at 2.03, O at 2.06, O at 2.08, O at 2.13, O at 2.16 Å", "the_host_cells_atoms_by_number_of_bonds_in_r2scan": {"O": {"3": 43, "4": 20}, "Sn": {"5": 6, "6": 15}, "Zn": {"4": 16, "5": 5}}, "structure_before_relaxing_made_from_the_r2scan_host": {"lattice_angstrom": [[10.931, -0.06, -0.038], [-0.057, 10.764, -0.009], [-0.039, -0.009, 11.216]], "positions_angstrom": {"O1": [8.85, 0.82, 0.41], "O2": [0.03, 9.98, 2.48], "O3": [3.78, 0.92, 6.0], "O4": [9.13, 6.54, 5.35], "O5": [6.94, 2.47, 2.72], "O6": [0.09, 7.4, 3.5], "O7": [7.5, 9.18, 10.05], "O8": [3.66, 3.14, 4.32], "O9": [6.67, 7.82, 4.94], "O10": [1.49, 5.23, 7.82], "O11": [2.49, 6.38, 4.69], "O12": [9.9, 8.09, 0.79], "O13": [5.19, 1.1, 9.05], "O14": [1.04, 8.43, 9.97], "O15": [1.39, 2.72, 6.97], "O16": [0.16, 9.62, 6.33], "O17": [8.4, 1.33, 8.66], "O18": [10.15, 7.43, 7.9], "O19": [6.67, 2.05, 6.4], "O20": [10.23, 5.59, 9.91], "O21": [7.55, 6.45, 10.49], "O22": [5.57, 5.61, 3.37], "O23": [9.93, 2.51, 2.31], "O24": [7.69, 4.59, 1.11], "O25": [5.06, 8.12, 0.39], "O26": [9.46, 3.15, 10.82], "O27": [7.79, 9.44, 2.19], "O28": [5.07, 5.14, 11.92], "O29": [5.25, 8.93, 8.5], "O30": [4.6, 8.67, 2.99], "O31": [5.09, 5.97, 9.47], "O32": [0.3, 4.28, 4.61], "O33": [3.5, 3.14, 10.13], "O34": [3.05, 5.8, 2.16], "O35": [7.09, 6.81, 7.83], "O36": [1.99, 7.91, 7.73], "O37": [4.65, 6.7, 6.61], "O38": [9.16, 1.73, 5.3], "O39": [0.8, 2.66, 9.71], "O40": [2.32, 9.14, 4.65], "O41": [3.38, 0.27, -0.01], "O42": [0.52, 0.4, 0.07], "O43": [6.07, 10.71, 4.37], "O44": [2.33, 0.14, 8.51], "O45": [4.39, 9.18, 6.18], "O46": [8.46, 4.35, 4.12], "O47": [1.25, 1.35, 3.98], "O48": [6.56, 2.66, 10.96], "O49": [4.16, 3.8, 7.36], "O50": [7.84, 9.45, 6.82], "O51": [10.45, 5.29, 1.55], "O52": [6.58, 4.74, 5.91], "O53": [3.79, 0.43, 2.8], "O54": [4.28, 2.77, 1.44], "O55": [10.21, 10.38, 8.95], "O56": [8.44, 6.71, 2.8], "O57": [9.21, 9.49, 4.53], "O58": [6.89, 4.1, 8.69], "O59": [9.34, 4.28, 7.21], "O60": [1.84, 5.34, 10.55], "O61": [5.78, 0.16, 0.94], "O62": [2.3, 8.64, 1.45], "O63": [1.64, 3.3, 1.23], "Sn64": [4.01, 10.29, 4.56], "Sn65": [5.57, 5.25, 7.63], "Sn66": [2.43, 3.54, 8.43], "Sn67": [6.09, 7.77, 9.91], "Sn68": [9.93, 1.39, 9.9], "Sn69": [8.26, 2.65, 1.21], "Sn70": [8.15, 3.34, 5.93], "Sn71": [9.49, 8.31, 6.16], "Sn72": [0.61, 9.2, 0.56], "Sn73": [0.19, 4.24, 11.27], "Sn74": [0.83, 6.62, 9.08], "Sn75": [0.87, 9.58, 8.2], "Sn76": [7.26, 6.0, 4.41], "Sn77": [6.1, 8.25, 6.81], "Sn78": [6.52, 4.71, 10.6], "Sn79": [9.45, 8.53, 2.76], "Sn80": [2.96, 7.67, 6.04], "Sn81": [4.05, 9.67, 1.27], "Sn82": [4.84, 1.62, 10.95], "Sn83": [10.13, 5.52, 3.56], "Zn84": [8.95, 6.29, 0.67], "Zn85": [6.49, 8.99, 3.42], "Zn86": [2.28, 2.12, 5.45], "Zn87": [10.54, 2.41, 4.13], "Zn88": [4.13, 10.63, 7.94], "Zn89": [0.66, 10.25, 4.46], "Zn90": [6.7, 2.13, 8.45], "Zn91": [7.51, 10.12, 0.45], "Zn92": [8.22, 10.15, 8.62], "Zn93": [5.88, 4.02, 2.28], "Zn94": [1.99, 7.36, 3.0], "Zn95": [-0.34, 0.94, 1.79], "Zn96": [8.82, 5.83, 8.37], "Zn97": [3.6, 5.01, 3.98], "Zn98": [4.89, 2.59, 5.84], "Zn99": [4.8, 6.81, 1.9], "Zn100": [5.79, 1.03, 2.75], "Zn101": [7.88, 0.27, 5.33], "Zn102": [1.96, 1.11, 10.2], "Zn103": [0.22, 4.29, 6.56], "Zn104": [2.72, 2.17, 2.69], "P105": [3.22, 4.43, 0.62]}}, "gap_in_hse06_ev": 2.66, "gap_in_r2scan_ev": 1.42, "levels": [{"charges": "+1/0", "above_valence_edge_in_hse06_ev": null, "below_conduction_edge_in_hse06_ev": null, "notes_on_hse06": ["Here there is no value, as a carrier is spread over the cell at charge 0."]}, {"charges": "0/−1", "above_valence_edge_in_hse06_ev": null, "below_conduction_edge_in_hse06_ev": null, "notes_on_hse06": ["Here there is no value, as a carrier is spread over the cell at charge 0 and −1."]}], "states_in_hse06": [{"charge": "+1", "unpaired_electrons": 0, "lowest_of_the_charges_tried_at_fermi_levels": "throughout the gap", "formation_energy_in_r2scan_ev": -3.49, "correction_included_in_hse06_ev": -0.05, "bonds_of_the_added_P": "O at 1.52, O at 1.53, O at 1.54, O at 1.55 Å", "unpaired_electrons_tried_in_either_method": [0], "starts": {"HSE06": 1, "r²SCAN": 8}, "largest_force_ev_per_angstrom": 0.033, "relaxed_positions_of_atoms_that_moved_over_0.15_angstrom": {"O4": [9.02, 6.7, 5.71], "O5": [7.02, 2.21, 2.79], "O6": [0.1, 7.22, 3.3], "O8": [4.33, 3.25, 4.33], "O10": [1.56, 5.95, 6.99], "O11": [2.8, 6.54, 4.49], "O12": [9.92, 8.2, 0.68], "O13": [5.36, 0.82, 8.75], "O15": [1.57, 3.09, 7.04], "O16": [0.02, 10.01, 6.41], "O18": [10.3, 7.82, 7.84], "O20": [10.27, 5.79, 9.62], "O21": [7.31, 6.34, 10.78], "O22": [5.73, 5.64, 3.4], "O24": [7.12, 4.39, 1.29], "O25": [5.03, 7.95, 0.45], "O26": [9.29, 3.27, 10.81], "O28": [4.25, 4.62, 11.32], "O32": [0.38, 4.29, 4.28], "O33": [3.34, 2.47, 9.93], "O34": [3.3, 5.45, 2.17], "O36": [2.16, 8.27, 7.81], "O39": [0.56, 2.65, 9.7], "O41": [3.42, -0.05, -0.26], "O44": [2.14, 0.31, 8.24], "O47": [1.33, 1.37, 4.39], "O48": [6.32, 2.52, 10.94], "O49": [4.32, 3.81, 7.46], "O51": [10.34, 5.31, 1.1], "O52": [6.8, 4.81, 5.99], "O54": [3.83, 2.97, 1.84], "O55": [10.11, 10.39, 9.17], "O57": [9.42, 9.45, 4.39], "O59": [9.59, 4.27, 7.02], "O60": [1.84, 5.15, 9.61], "O63": [1.84, 3.95, 0.79], "Sn64": [3.95, 10.13, 4.55], "Sn65": [5.73, 5.25, 7.67], "Sn66": [2.66, 3.69, 8.53], "Sn68": [9.8, 1.48, 9.92], "Sn70": [8.29, 3.36, 5.86], "Sn71": [9.45, 8.58, 6.14], "Sn73": [0.17, 4.33, 10.81], "Sn74": [0.94, 6.76, 8.73], "Sn75": [0.69, 9.65, 8.25], "Sn76": [7.42, 6.06, 4.47], "Sn78": [6.23, 4.61, 10.69], "Sn80": [2.87, 7.44, 6.19], "Sn82": [4.86, 1.26, 10.59], "Sn83": [10.17, 5.34, 3.09], "Zn84": [9.18, 6.56, -0.03], "Zn86": [1.88, 1.34, 6.36], "Zn88": [3.99, 10.4, 7.87], "Zn93": [5.83, 3.74, 2.82], "Zn94": [1.97, 7.69, 3.19], "Zn96": [8.94, 5.98, 7.7], "Zn97": [3.88, 5.07, 4.22], "Zn98": [4.85, 2.46, 6.01], "Zn99": [4.88, 6.78, 2.04], "Zn100": [5.79, 0.85, 2.7], "Zn101": [7.63, 0.49, 5.46], "Zn103": [0.47, 4.52, 6.21], "Zn104": [2.94, 2.11, 3.47], "P105": [3.29, 4.25, 1.18]}}, {"charge": "0", "unpaired_electrons": 1, "carriers": "some spread over the cell", "bonds_of_the_added_P": "O at 1.52, O at 1.53, O at 1.54, O at 1.55 Å", "atoms_with_most_spin": [{"atom": "Sn66", "spin": 0.04, "from_the_added_atom_angstrom": 4.0, "bonds": "O at 1.95, O at 1.99, O at 2.00, O at 2.01 Å"}], "unpaired_electrons_tried_in_either_method": [1], "starts": {"HSE06": 2, "r²SCAN": 21}, "largest_force_ev_per_angstrom": 0.03, "relaxed_positions_of_atoms_that_moved_over_0.15_angstrom": {"O4": [9.01, 6.7, 5.73], "O5": [7.02, 2.21, 2.8], "O6": [0.09, 7.22, 3.31], "O8": [4.33, 3.24, 4.33], "O10": [1.55, 5.97, 6.98], "O11": [2.81, 6.53, 4.49], "O12": [9.92, 8.21, 0.68], "O13": [5.36, 0.81, 8.75], "O15": [1.57, 3.09, 7.02], "O16": [0.02, 10.03, 6.41], "O18": [10.3, 7.84, 7.85], "O20": [10.24, 5.79, 9.59], "O21": [7.31, 6.34, 10.79], "O22": [5.72, 5.64, 3.41], "O24": [7.1, 4.39, 1.3], "O25": [5.02, 7.94, 0.46], "O26": [9.29, 3.27, 10.81], "O28": [4.25, 4.62, 11.32], "O32": [0.39, 4.29, 4.28], "O33": [3.35, 2.46, 9.93], "O34": [3.3, 5.43, 2.17], "O36": [2.17, 8.28, 7.82], "O39": [0.56, 2.66, 9.69], "O40": [2.18, 9.11, 4.69], "O41": [3.41, -0.07, -0.26], "O44": [2.14, 0.32, 8.24], "O47": [1.33, 1.37, 4.38], "O48": [6.33, 2.51, 10.95], "O49": [4.33, 3.8, 7.46], "O51": [10.35, 5.33, 1.09], "O52": [6.8, 4.8, 5.99], "O54": [3.84, 2.96, 1.84], "O55": [10.11, 10.39, 9.18], "O57": [9.4, 9.44, 4.4], "O59": [9.59, 4.25, 7.03], "O60": [1.82, 5.16, 9.62], "O61": [5.74, 0.03, 0.87], "O63": [1.84, 3.93, 0.8], "Sn64": [3.95, 10.13, 4.55], "Sn65": [5.73, 5.25, 7.67], "Sn66": [2.65, 3.68, 8.53], "Sn68": [9.81, 1.48, 9.93], "Sn70": [8.29, 3.34, 5.86], "Sn71": [9.45, 8.57, 6.15], "Sn73": [0.17, 4.34, 10.8], "Sn74": [0.94, 6.77, 8.74], "Sn75": [0.69, 9.66, 8.25], "Sn76": [7.43, 6.06, 4.48], "Sn78": [6.23, 4.6, 10.69], "Sn80": [2.87, 7.44, 6.19], "Sn82": [4.86, 1.25, 10.59], "Sn83": [10.17, 5.33, 3.08], "Zn84": [9.19, 6.57, -0.04], "Zn86": [1.87, 1.33, 6.36], "Zn88": [3.99, 10.39, 7.88], "Zn93": [5.83, 3.73, 2.84], "Zn94": [1.96, 7.68, 3.2], "Zn96": [8.94, 5.96, 7.74], "Zn97": [3.87, 5.06, 4.23], "Zn98": [4.85, 2.45, 6.01], "Zn99": [4.88, 6.77, 2.05], "Zn100": [5.79, 0.84, 2.69], "Zn101": [7.64, 0.47, 5.46], "Zn103": [0.46, 4.52, 6.21], "Zn104": [2.94, 2.1, 3.46], "P105": [3.29, 4.24, 1.18]}}, {"charge": "−1", "unpaired_electrons": 0, "carriers": "some spread over the cell", "bonds_of_the_added_P": "O at 1.52, O at 1.53, O at 1.55, O at 1.55 Å", "unpaired_electrons_tried_in_either_method": [0, 2], "starts": {"HSE06": 1, "r²SCAN": 42}, "largest_force_ev_per_angstrom": 0.048, "relaxed_positions_of_atoms_that_moved_over_0.15_angstrom": {"O4": [9.02, 6.67, 5.74], "O5": [7.04, 2.21, 2.81], "O8": [4.36, 3.27, 4.32], "O10": [1.55, 6.0, 7.0], "O11": [2.81, 6.55, 4.49], "O12": [9.94, 8.26, 0.72], "O13": [5.34, 0.82, 8.75], "O15": [1.58, 3.14, 7.02], "O16": [0.01, 9.99, 6.28], "O18": [10.31, 7.91, 7.83], "O19": [6.81, 2.05, 6.31], "O20": [10.2, 5.83, 9.57], "O21": [7.32, 6.34, 10.8], "O22": [5.72, 5.65, 3.41], "O23": [9.96, 2.64, 2.25], "O24": [7.08, 4.41, 1.32], "O25": [5.01, 7.94, 0.45], "O26": [9.27, 3.33, 10.82], "O27": [7.74, 9.29, 2.1], "O28": [4.24, 4.64, 11.3], "O29": [5.2, 8.79, 8.56], "O32": [0.41, 4.36, 4.29], "O33": [3.34, 2.48, 9.92], "O34": [3.31, 5.44, 2.17], "O36": [2.18, 8.34, 7.8], "O39": [0.55, 2.69, 9.7], "O41": [3.39, -0.06, -0.26], "O42": [0.62, 0.5, 0.15], "O44": [2.14, 0.36, 8.19], "O47": [1.39, 1.44, 4.37], "O48": [6.33, 2.53, 10.96], "O49": [4.37, 3.79, 7.43], "O51": [10.39, 5.4, 1.1], "O52": [6.81, 4.78, 5.98], "O54": [3.88, 2.97, 1.81], "O55": [10.14, 10.47, 9.13], "O57": [9.05, 9.48, 4.41], "O59": [9.59, 4.24, 7.03], "O60": [1.81, 5.21, 9.65], "O61": [5.74, 0.04, 0.84], "O63": [1.85, 3.92, 0.81], "Sn64": [4.01, 10.14, 4.54], "Sn65": [5.75, 5.25, 7.66], "Sn66": [2.68, 3.75, 8.53], "Sn68": [9.79, 1.53, 9.92], "Sn70": [8.31, 3.33, 5.84], "Sn71": [9.42, 8.56, 6.11], "Sn73": [0.18, 4.38, 10.81], "Sn74": [0.93, 6.82, 8.76], "Sn75": [0.68, 9.7, 8.17], "Sn76": [7.42, 6.05, 4.48], "Sn78": [6.24, 4.6, 10.69], "Sn80": [2.88, 7.46, 6.19], "Sn82": [4.84, 1.28, 10.59], "Sn83": [10.17, 5.4, 3.09], "Zn84": [9.2, 6.63, -0.04], "Zn86": [1.95, 1.42, 6.34], "Zn88": [3.98, 10.39, 7.88], "Zn93": [5.82, 3.73, 2.83], "Zn94": [1.94, 7.71, 3.22], "Zn96": [8.94, 5.93, 7.78], "Zn97": [3.88, 5.08, 4.23], "Zn98": [4.92, 2.46, 5.98], "Zn99": [4.89, 6.78, 2.05], "Zn100": [5.84, 0.82, 2.66], "Zn101": [7.77, 0.41, 5.35], "Zn103": [0.46, 4.56, 6.23], "Zn104": [2.99, 2.12, 3.43], "P105": [3.3, 4.25, 1.18]}}]}